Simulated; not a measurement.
{"formula": "CsRbAlF6", "space_group": "P3m1", "property": "band gap", "method": {"name": "HSE06, without phonons or spin–orbit coupling", "program": "The DFT code, with its own PAW data", "known_error": "We have no test on such magnets, and in our tests on 44 magnetic insulators of 3d metals HSE06 missed the measured gap by 0.7 eV on average."}, "notes": ["The remaining notes are on the crystal's structure and ground state.", "r²SCAN can give a metal moments that are too large, or that the real one lacks, and can choose the wrong order."], "caution": "The crystal's structure or ground state is in some doubt; see the notes after the results.", "values": {"band_gap_eV": 0.82, "gap_type": null, "least_direct_gap_eV": null, "sizes_of_the_largest_moments_within_atomic_spheres_μB": {"F": 0.19}}, "structure": {"cell": {"a": 5.983, "c": 4.89}, "sites": [["Cs", "1a", 0, 0, 0], ["Rb", "1b", "1/3", "2/3", 0.3974], ["Al", "1c", "2/3", "1/3", 0.6883], ["F", "3d", 0.5225, 0.4775, 0.8948], ["F", "3d", 0.8097, 0.1903, 0.4794]], "relaxed_in": "r²SCAN", "starting_structure": "a calculated one from the Alexandria database"}, "ground_state": {"method": "r²SCAN", "program": "dft", "energy_above_hull_meV_per_atom": 62, "band_gap_eV": 0.0, "magnetic_order": "ferromagnetic", "kind_of_order_is_decided_in_this_method": false}, "notes_on_the_results": {"notes": ["By itself the majority spin has a gap of 9.84 eV, and the minority spin one of 0.82.", "The band edges were sought over the whole zone, but the least direct gap wasn't.", "HSE06's state is the lowest that the DFT code found in a search among other orbitals, spin states and valences, in the ground state's cell and magnetic order.", "It lies 23 meV per atom below the state that HSE06 reaches without a search, which has no gap.", "Its electrons have less symmetry than the structure, which wasn't relaxed in that state.", "A distortion would probably widen the gap.", "The search can miss a lower state, and doesn't try orders of the charges or orbitals that need a larger cell.", "The gap is from a k-mesh of 150 points, and changes by under 1% on one of 392.", "The structure was relaxed as a metal's, since r²SCAN leaves it no gap.", "The remaining notes are on the crystal's structure and ground state.", "The magnetic order is undecided, since the lowest states are too close to rank with confidence.", "The crystal's carriers and moments are those of holes in its anions' p bands. A functional without exact exchange spreads such holes too far, and so can a hybrid on the same symmetric structure. A real crystal would probably trap them, on single anions or in bonds between two, and not be a magnetic metal."]}, "run_times": {"this_property": ["HSE06 single point (9 atoms, 150 k-points, spin-polarised): 33 s on 16 vCPUs (Intel Xeon).", "HSE06 search for a lower state of the electrons (9 atoms, 150 k-points, spin-polarised): 5.0 min on 16 vCPUs (Intel Xeon).", "HSE06 single point with a search for the band edges (9 atoms, 150 k-points, spin-polarised): 64 s on 16 vCPUs (Intel Xeon).", "HSE06 single point with a search for the band edges, on a denser k-mesh (9 atoms, 392 k-points, spin-polarised): 2.2 min on 16 vCPUs (Intel Xeon).", "Together these used 2.4 vCPU-hours."]}}